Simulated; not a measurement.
{"formula": "Sr2BiGaO6", "space_group": "P2_1/c", "property": "elastic stiffness", "method": {"name": "r²SCAN, from the stresses under strains of about 1% with the atoms relaxed, at 0 K", "program": "dft", "known_error": "In our tests of r²SCAN on semiconductors and insulators without moments, the bulk modulus was typically 6% from the measured one (167 crystals), and the shear modulus 4%, mostly too high (57)."}, "notes": ["The constants are the independent ones, in Voigt's notation, with x along a and y in the plane of a and b.", "The first three moduli are a polycrystal's, as Hill's means of Reuss's and Voigt's bounds, and they give the sound speeds and the Debye temperature. The hydrostatic bulk modulus is a single crystal's, in the limit of zero pressure. The minimum conductivity is Cahill's estimate of what vibrations alone would carry in the same solid fully disordered, at high temperature, and isn't the crystal's.", "An elastically stable crystal can still have unstable vibrations.", "The values leave out spin–orbit coupling.", "The remaining notes are on the crystal's structure and ground state.", "The gap in r²SCAN is typically 20 to 30% too narrow, by our tests."], "values": {"bulk_modulus_GPa": 145, "shear_modulus_GPa": 69.8, "young_modulus_GPa": 180, "poisson_ratio": 0.29, "elastically_stable": true, "elastic_constants_GPa": {"C11": 240, "C12": 91.3, "C13": 117, "C22": 233, "C23": 96.5, "C33": 227, "C44": 88.2, "C55": 80.5, "C66": 56.2, "C15": 4.5, "C25": 6.1, "C35": -10.2, "C46": 7.2}, "density_g_per_cm3": 7.0, "hydrostatic_bulk_modulus_GPa": 145, "bulk_modulus_bounds_GPa": [145, 145], "shear_modulus_bounds_GPa": [68.2, 71.3], "universal_anisotropy_index": 0.23, "bulk_over_shear_modulus": 2.08, "young_moduli_along_x_y_z_GPa": [170, 181, 154], "linear_compressibilities_along_x_y_z_per_TPa": [2.1, 2.54, 2.24], "longitudinal_sound_speed_km_per_s": 5.83, "transverse_sound_speed_km_per_s": 3.16, "mean_sound_speed_km_per_s": 3.52, "debye_temperature_K": 446, "minimum_lattice_thermal_conductivity_W_per_m_K": 1.2}, "structure": {"cell": {"a": 5.698, "b": 5.69, "c": 9.844, "beta": 125.22}, "sites": [["Sr", "4e", 0.2564, 0.0274, 0.751], ["Bi", "2a", 0, 0, 0], ["Ga", "2d", 0.5, 0, 0.5], ["O", "4e", 0.1913, 0.0117, 0.2568], ["O", "4e", 0.2587, 0.7118, 0.0343], ["O", "4e", 0.3237, 0.2245, 0.0347]], "relaxed_in": "r²SCAN", "starting_structure": "a calculated one from the Alexandria database"}, "ground_state": {"method": "r²SCAN", "program": "dft", "energy_above_hull_meV_per_atom": 16, "magnetic_order": "none"}, "run_times": {"this_property": ["r²SCAN relaxation in a fixed cell for the elastic constants, 9 runs (20 atoms, 72 k-points): from 8 s (4 steps) to 35 s (5 steps) on 16 vCPUs, summing to 2.2 min."]}}